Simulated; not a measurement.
{"formula": "NdB3O6", "space_group": "C2/c", "property": "refractive index and optical absorption", "method": {"name": "r²SCAN by independent particles, moved to HSE06's gap, without excitons, local fields, phonons or spin–orbit coupling", "program": "our DFT code"}, "notes": ["The 4f electrons of Nd are held in the core, so every transition from or to them is missing, and the real crystal can absorb light below these onsets.", "The onsets share the error of HSE06's gap. In our tests on 19 crystals other than halides to which it gave over 6 eV, HSE06 missed the measured gap, mostly an edge of absorption, by 0.65 eV on average, and was usually too narrow.", "Coordinates of k are in the reciprocal axes of the conventional cell.", "The remaining notes are on the crystal's structure and ground state.", "A real form can lie above another if it is made at high pressure or temperature. DFT can also misrank two forms, as r²SCAN puts rutile above anatase, and hcp Co above bcc.", "Nd is calculated as trivalent, with its 4f electrons held in the core, so their moment and levels are left out. Its PAW file is pslibrary's, regenerated with an added f projector that was set by agreement with VASP.", "The gap in r²SCAN is usually too narrow, but the 4f levels that are left out, above all Pr's and Tb's, can really lie inside a wide gap, and make the real one narrower still."], "caution": "The crystal's structure or ground state is in some doubt; see the notes after the results.", "structure": {"cell": {"a": 9.8, "b": 8.102, "c": 6.37, "beta": 126.56}, "sites": [["Nd", "4e", 0, 0.1984, 0.25], ["B", "4e", 0, 0.7791, 0.25], ["B", "8f", 0.2254, 0.433, 0.0839], ["O", "8f", 0.1022, 0.3123, 0.9926], ["O", "8f", 0.1056, 0.1118, 0.712], ["O", "8f", 0.2006, 0.4121, 0.5009]], "relaxed_in": "r²SCAN", "starting_structure": "a measured one from the Crystallography Open Database"}, "values": {"refractive_index_at_long_wavelengths": 1.73, "electronic_permittivity": 3.01, "refractive_index_at_589_nm": 1.75, "refractive_index_at_589_nm_by_polarisation": {"at 13° from c": 1.7, "at 49° from a": 1.77, "along b": 1.78}, "birefringence_at_long_wavelengths": 0.074, "birefringence_at_589_nm": 0.077, "abbe_number": 70, "onset_of_direct_absorption_at_1_per_μm_eV": 7.63, "onset_above_band_gap_eV": 0.25, "onset_of_direct_absorption_at_10_per_μm_eV": 8.33, "direct_absorption_at_589_nm_per_μm": 0, "efficiency_of_an_ideal_solar_cell_0.5_μm_thick_by_direct_absorption_percent": 0.0}, "measured": ["Measured: refractive index 1.725 (at 589 nm, least principal value).", "Measured: refractive index 1.78 (at 589 nm, middle principal value).", "Measured: refractive index 1.8 (at 589 nm, greatest principal value)."], "ground_state": {"method": "r²SCAN", "program": "our DFT code", "energy_above_hull_meV_per_atom": 11, "magnetic_order_without_4f_moments": "none"}, "notes_on_the_results": {"notes": ["Every transition is moved up by 1.16 eV, which makes the least direct gap 7.45 eV, as in HSE06. The band gap in HSE06 is 7.38 eV, and without phonons nothing is absorbed between the two.", "The transition across r²SCAN's least direct gap, at a point near k = (0, 0.5, 0), is weak: its Kane energy 2|p|²/m is 0.10 eV, as a mean over polarisations. The first transition at that point whose mean Kane energy is 1 eV or more lies 1.32 eV higher.", "Some polarisation reaches 1 per μm at 7.49 eV, and at 7.92 eV all of them do, a spread of 0.43 eV. The first polarisation lies perpendicular to the ab plane and the last at 20° from a, 70° apart.", "Up to 14 eV, the mean ε₂, smoothed, has peaks of 4.2 at 9.2 eV and 4.4 at 10.1 eV.", "The remaining notes are on the crystal's structure and ground state.", "The crystal lies 11 meV per atom above another structure of this formula, one from the Materials Project in space group Pnma."], "on_the_method": {"known_error": "We have no test with 4f electrons held in the core, and in our tests on 54 other crystals with direct gaps over 1.2 eV, it missed the refractive index measured below the gap by 3% on average."}}, "run_times": {"this_property": ["Our DFT code, HSE06 single point with band energies (20 atoms, 3×3×3 k-mesh, bands at 9 k-points): 83 s on 16 vCPUs (AMD EPYC).", "Our DFT code, r²SCAN single point with independent-particle optics, 2 runs (20 atoms, 105 k-points): 19 s (1 k-point for the optics, 46 empty bands) and 6.2 min (63 empty bands) on 4 vCPUs (AMD EPYC).", "Together these used 48 vCPU-minutes."]}}